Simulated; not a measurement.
{"formula": "CuAlS2", "space_group": "I-42d", "property": "relaxed structure and ground state", "method": {"name": "PBEsol", "program": "VASP 6.6.1", "in_general": "The crystal is relaxed with density functional theory in VASP, a plane-wave PAW code, using PBEsol, a GGA functional, with spin. DFT starts from a learned potential's guess (PET-MAD or PET-OMat) where that lies near the starting structure, and from the starting structure too where the guess goes far. A few collinear magnetic orders are tried wherever a moment survives, and the relaxation keeps the starting symmetry unless such an order lowers it. All this is at 0 K, for perfectly ordered crystals, without zero-point energy, spin–orbit coupling, a Hubbard U or long-range dispersion forces. VASP gives the energies, forces and stresses, and our own optimiser moves the atoms and the cell, with the stress corrected for the finite cutoff."}, "values": {"volume_Å3_per_atom": 18.08, "density_g_per_cm3": 3.55, "formation_energy_eV_per_atom": -0.83, "band_gap_eV": 1.75, "least_direct_gap_eV": 1.75, "magnetic_order": "none"}, "structure": {"cell": {"a": 5.257, "c": 10.463}, "sites": [["Cu", "4a", 0, 0, 0], ["Al", "4b", 0, 0, 0.5], ["S", "8d", 0.252, 0.25, 0.125]], "relaxed_in": "PBEsol", "starting_structure": "a measured one from the Crystallography Open Database", "before_relaxation": {"space_group": "I-42d", "cell": {"a": 5.334, "c": 10.444}, "sites": [["Cu", "4a", 0, 0, 0], ["Al", "4b", 0, 0, 0.5], ["S", "8d", 0.268, 0.25, 0.125]]}}, "measured": ["Measured at an unlisted temperature: a = 5.334 Å and c = 10.444 Å (Brandt et al., Solid State Communications, 1973; COD 9009930). The relaxed volume is 2.7% smaller. In the measured cell, the relaxed fractional coordinates put every atom within 0.09 Å of its measured place."], "notes_on_the_results": {"notes": ["Relaxed CuAlS₂: space group I-42d, 8 atoms in the primitive cell, 18.08 Å³ per atom, 3.55 g/cm³", "Neighbours: Cu has 4 S at 2.28 Å [CuS₄ tetrahedron]. Al has 4 S at 2.27 Å [AlS₄ tetrahedron]. S has 2 Al at 2.27 Å and 2 Cu at 2.28 Å. The shortest Cu–Cu distance is 3.71 Å, Cu–Al 3.71 Å and Al–Al 3.71 Å.", "Formation energy: −0.830 eV per atom, from fcc Cu (space group Fm-3m), fcc Al (space group Fm-3m) and orthorhombic S₈ (space group Fddd).", "Magnetism: no moments survive from a start with parallel spins.", "Band gap (PBEsol): 1.75 eV, direct, at Γ."]}, "run_times": {"this_calculation": ["VASP, PBEsol single point, 2 runs (8 atoms): 14 s (32 k-points, spin-polarised, light settings) and 25 s (147 k-points) on 16 vCPUs (AMD EPYC).", "The learned potential PET-OMat, finite-difference Hessian to precondition DFT's relaxation (8 atoms): 9 s on 4 vCPUs (AMD EPYC).", "VASP, PBEsol relaxation (8 atoms, 32 k-points, 3 steps): 20 s on 16 vCPUs (Intel Xeon).", "VASP, PBEsol single point with band energies (8 atoms, 75 k-points, bands at 58 k-points): 22 s on 16 vCPUs (Intel Xeon).", "Together these used 22 vCPU-minutes."]}}